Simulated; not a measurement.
{"formula": "Y3Rh9Sn3Ge2", "space_group": "P-62m", "property": "Mössbauer parameters", "of": {"nucleus": "119Sn"}, "method": {"name": "r²SCAN", "program": "dft", "known_error": "In our tests its isomer shifts missed 27 measured ones by 0.12 mm/s on average, and its splittings were typically a quarter off, and too large for tin(II)."}, "notes": ["The parameters are for atoms at rest. Velocities are for the γ ray of 23.87 keV. The splitting has the sign of eQVzz, for the excited level's tabulated quadrupole moment Q of −132 mb (Stone, IAEA, INDC(NDS)-0833, 2021).", "The isomer shift is against CaSnO₃ or SnO₂, from the density at the nucleus by a straight line that is fitted to the measured shifts of 27 sites. How well it ranks similar crystals hasn't been tested.", "Spin–orbit coupling is left out, which can move the gradients at and beside Sn. In our tests it moved some heavy elements' by next to nothing, and Bi's in Bi₂Se₃ by over half."], "structure": {"cell": {"a": 9.744, "c": 3.557}, "sites": [["Y", "3f", 0.3972, 0, 0], ["Rh", "3g", 0.163, 0, 0.5], ["Rh", "6k", 0.181, 0.7033, 0.5], ["Sn", "3f", 0.7611, 0, 0], ["Ge", "2c", "1/3", "2/3", 0]], "relaxed_in": "r²SCAN", "starting_structure": "a guess, made by putting other elements into another crystal's structure, and relaxing or resizing it with learned potentials"}, "values": {"sites": {"Sn": {"isomer_shift_mm_per_s": 1.43, "quadrupole_splitting_mm_per_s": -0.24, "Vzz_1e21_V_per_m2": 2.82, "asymmetry": 0.35, "Vzz_axis": "along c"}}}, "ground_state": {"method": "r²SCAN", "program": "dft", "energy_above_hull_meV_per_atom": 0, "magnetic_order": "none"}, "notes_on_the_results": {"notes": ["By Löwdin's projections, Sn's valence shell holds 1.29 s and 2.78 p electrons, of which the p orbital along the axis of Vzz holds 0.87 electrons, and the two across it 0.95 each on average. These counts move charge from anions to cations, so they compare only between sites with like neighbours, and to about 0.03 electron. In our tests an imbalance of under 0.2 electron followed the gradient poorly. In a few test crystals an s electron was worth about +3.6 mm/s of shift, and a p electron −0.4."]}, "run_times": {"this_property": ["r²SCAN single point with electric field gradients (17 atoms, 882 k-points): 35 s on 16 vCPUs (Intel Xeon).", "r²SCAN single point with electric field gradients (17 atoms, 350 k-points): 39 s on 4 vCPUs (AMD EPYC).", "r²SCAN single point (17 atoms, 350 k-points): 65 s on 4 vCPUs (AMD EPYC).", "Together these used 16 vCPU-minutes."]}}